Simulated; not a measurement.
{"formula": "NiRh2Se4", "space_group": "C2/m", "property": "altermagnetism and spin splitting", "method": {"name": "r²SCAN", "program": "dft", "known_error": "Its classing of a given order agreed with a second analysis for all 137 antiferromagnets in our tests, so it is as sure as the calculated order and structure."}, "notes": ["The remaining notes are on the crystal's structure and ground state.", "A real form can lie above another if it is made at high pressure or temperature. DFT can also misrank two forms, as r²SCAN puts rutile above anatase, and hcp Co above bcc.", "Without a U, r²SCAN can turn an insulating sulfide or selenide with moments into a metal, as r²SCAN did GaV₄S₈ in our tests, though most such metals had no gap in HSE06 either.", "r²SCAN can give a metal moments that are too large, or that the real one lacks, and can choose the wrong order."], "caution": "The crystal's structure or ground state is in some doubt; see the notes after the results.", "values": {"is_altermagnet": false, "largest_spin_moment_within_a_sphere_μB": 1.06}, "structure": {"cell": {"a": 12.594, "b": 3.684, "c": 6.402, "beta": 119.88}, "sites": [["Ni", "2a", 0, 0, 0], ["Rh", "4i", 0.2603, 0, 0.2732], ["Se", "4i", 0.1262, 0, 0.4542], ["Se", "4i", 0.3699, 0, 0.0309]], "relaxed_in": "r²SCAN", "starting_structure": "a measured one from the Crystallography Open Database"}, "ground_state": {"method": "r²SCAN", "program": "dft", "energy_above_hull_meV_per_atom": 49, "magnetic_order": "antiferromagnetic"}, "notes_on_the_results": {"notes": ["In the calculated order, spins are parallel out to 6.40 Å, and opposed in all of the Ni–Ni pairs at 6.56 Å and in all at 6.62 Å. The real crystal's pattern can be another.", "It isn't an altermagnet, since a translation takes one spin's atoms to the other's, which makes the two spins' bands the same at every k-point. None of the orders that were searched is one.", "The remaining notes are on the crystal's structure and ground state.", "The crystal lies 49 meV per atom above another structure of this formula, one built by analogy with a form of NiRh₂S₄, in space group Fd-3m.", "A non-collinear magnetic order, of which none was calculated, is likely to be lower."]}}